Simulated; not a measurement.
{"formula": "CdS", "space_group": "F-43m", "property": "core-level shift in X-ray photoemission", "of": {"line": "Cd 3d", "reference": "cadmium, in space group 194"}, "method": {"name": "r²SCAN without spin–orbit coupling, with a core electron taken out of one atom in a supercell of 32 atoms, and the valence electrons relaxed (ΔSCF). Our own script subtracts the reference crystal's result", "program": "VASP 6.6.1, with our DFT code and pydefect 0.10.1 for a charged supercell's images", "known_error": "In our tests on 31 lines of mostly covalent crystals with a gap and no oxygen or halogen, it missed the measured shifts by 0.3 eV on average, usually too high, and by about 0.9 in diamond, AlN and ZnS, while in ionic oxides most shifts were about 1 eV too high."}, "notes": ["The hole leaves the supercell charged. The screening part includes a correction of +0.41 eV for its periodic images, with the electrons' permittivity of 5.5 that our DFT code gives in r²SCAN.", "Counted from the valence band's top, as the known error's measurements of such crystals are too, a shift tells as much of that top as of the atom's charge. Counted from the Fermi level, as most spectra are, the line would lie higher by up to that top's real distance from the conduction band. The top is r²SCAN's, whose error differs between kinds of state, so a small shift between two crystals with unlike tops may be the functional's.", "A positive shift is a higher binding energy than the reference's. The initial-state part is from the level's depth in the ground state, and the screening part is positive where the hole is screened less well than in the reference. Satellites, vibrations and surfaces are left out.", "The level's depth is from the crystal's own cell, and the screening part from two runs of the supercell with the same settings, with the hole and without. There the hole's atom is a species of its own, and the others may have softer PAW files.", "The reference was calculated at its measured structure.", "The remaining notes are on the crystal's structure and ground state.", "The gap in r²SCAN is typically 20 to 30% too narrow, by our tests."], "structure": {"cell": {"a": 5.878}, "sites": [["Cd", "4a", 0, 0, 0], ["S", "4c", 0.25, 0.25, 0.25]], "relaxed_in": "r²SCAN", "starting_structure": "a measured one from the Crystallography Open Database"}, "values": {"binding_energy_from_the_valence_band_top_eV": 404.0, "binding_energy_shift_eV": -1.2, "initial_state_part_eV": -2.35, "screening_part_eV": 1.15, "counted_from": "the valence band's top", "reference_counted_from": "the Fermi level"}, "ground_state": {"method": "r²SCAN", "program": "our DFT code", "energy_above_hull_meV_per_atom": 0, "magnetic_order": "none"}, "run_times": {"this_property": ["Our DFT code, r²SCAN DFPT permittivity and Born charges with their ground state (2 atoms, 7×7×7 k-mesh, 9×9×9 k-mesh for the density and further k-points of its own for the field's response): 9 s on 4 vCPUs (AMD EPYC).", "pydefect, image-charge correction: 1 s on 4 vCPUs (AMD EPYC).", "Its runs, timed or not, include those on its reference."]}}